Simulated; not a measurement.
{"formula": "Mg14NiVO16", "space_group": "P4/mmm", "property": "magnetic ground state among collinear orders", "method": {"name": "r²SCAN+U (U = 2.4 eV on Ni and 1 eV on V)", "program": "dft", "known_error": "On oxides and halides with a U in our tests, it told rightly whether a magnet has a net moment or is an antiferromagnet in 158 of 184, missed measured ordered moments by 0.3 μB on average, and gave an order to 10 of 11 that really have none. Its competing phases and elements may have used any of our builds. Put on one zero, their energies agreed within 0.13 meV per atom in nine of ten, but about one magnetic run in fifty ended in another state."}, "notes": ["The moments are spins alone, and a site's is that within a sphere whose radius is about 0.4 of its atom's shortest bond.", "A label such as O5 counts that element's sites, in the structure's order.", "In our tests on oxides, the gap in r²SCAN with a U missed measured ones by 0.5 eV on average, and was about as often too wide as too narrow."], "caution": "Some of these results are doubtful; see the notes after them.", "values": {"magnetic_order": "antiferromagnetic", "kind_of_order_is_decided_in_this_method": true, "net_moment_μB_per_formula_unit": 0.0, "site_moments_μB": {"Ni": [1.68, -1.68], "V": [2.19, -2.19], "O5": [0.04, -0.04]}, "list_of_orders": [{"order": "the ground state's order (spins opposed in all of the Ni–Ni pairs at 4.22 Å, all of the V–V pairs at 4.22 Å and none of the Ni–V pairs at 5.95 Å)", "energy_meV_per_magnetic_atom": -44}, {"order": "spins opposed in all of the Ni–Ni pairs at 4.22 Å, all of the V–V pairs at 4.22 Å and half of the Ni–V pairs at 5.95 Å", "energy_meV_per_magnetic_atom": -44}, {"order": "spins opposed in all of the Ni–Ni pairs at 4.22 Å, all of the V–V pairs at 4.22 Å and all of the Ni–V pairs at 5.95 Å", "energy_meV_per_magnetic_atom": -44}, {"order": "Ni opposed to V (spins opposed in none of the Ni–Ni pairs at 4.22 Å, none of the V–V pairs at 4.22 Å and all of the Ni–V pairs at 5.95 Å)", "energy_meV_per_magnetic_atom": -0.1}, {"order": "parallel spins", "energy_meV_per_magnetic_atom": 0}]}, "structure": {"cell": {"a": 8.422, "c": 4.214}, "sites": [["Mg", "2e", 0, 0.5, 0.5], ["Mg", "4k", 0.2489, 0.2489, 0.5], ["Mg", "4l", 0.2489, 0, 0], ["Mg", "4n", 0.2489, 0.5, 0], ["Ni", "1b", 0, 0, 0.5], ["V", "1d", 0.5, 0.5, 0.5], ["O", "1a", 0, 0, 0], ["O", "1c", 0.5, 0.5, 0], ["O", "2f", 0, 0.5, 0], ["O", "4j", 0.2499, 0.2499, 0], ["O", "4m", 0.2503, 0, 0.5], ["O", "4o", 0.245, 0.5, 0.5]], "relaxed_in": "r²SCAN+U (U = 2.4 eV on Ni and 1 eV on V)", "starting_structure": "a calculated one from the Materials Project"}, "ground_state": {"method": "r²SCAN+U", "program": "dft", "energy_above_hull_meV_per_atom": 32}, "notes_on_the_results": {"notes": ["By their coarse meshes of k-points, the list's energies can be several meV off.", "The lowest calculated mixture of competing phases rests on the fitted energy of Ni, with which that metal's compounds are usually off by 0.1 eV for each of its atoms, and seldom by over 0.3. Alloys and other metal-rich compounds of Ni are left out in r²SCAN+U, and one of them might lower the mixture.", "Spins are opposed in all of the Ni–Ni pairs at 4.21 Å and in all of the V–V pairs at 4.21 Å. The spins form alternating (001) layers, 4.2 Å apart. The pairs that O bridges at over 140° are Ni–O–Ni at 4.21 Å (180°), all opposed; and V–O–V at 4.21 Å (180°), all opposed.", "This is the lowest state found from nine collinear starts. The list's distances and energies, per Ni or V atom, are from rougher runs with fewer k-points, on the structure relaxed from parallel spins. With the two compared states relaxed and with the full k-points, this state lies 44 meV per Ni or V atom below parallel spins. The list leaves out further states, from −23 up."]}}